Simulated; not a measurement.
{"formula": "Cs3Sc2USe6", "space_group": "C2/m", "property": "a calculation that gave no result", "of": {"calculation": "an absorption spectrum", "settings": {"gap": "HSE06", "wavelength": 589, "thickness": 500}}, "method": {"name": "an absorption spectrum, for the crystal as relaxed in r²SCAN+rVV10", "program": "dft"}, "notes": ["The remaining notes are on the crystal's structure and ground state.", "A partly filled 5f shell has several states in r²SCAN, and a calculation can end in one that is up to 0.1 eV per atom above the lowest, with another gap and another ranking of the magnetic orders.", "The ground state's moments on uranium are the spins alone, without the orbital moments that spin–orbit coupling brings. The real moments on uranium, and their order, may be quite different, or they may vanish.", "r²SCAN+rVV10 can choose the wrong magnetic order, or give one to a crystal that really has none."], "caution": "The crystal's structure or ground state is in some doubt; see the notes after the results.", "structure": {"cell": {"a": 7.138, "b": 12.362, "c": 8.623, "beta": 106.05}, "sites": [["Cs", "2a", 0, 0, 0], ["Cs", "4g", 0, 0.3366, 0], ["Sc", "4h", 0, 0.1669, 0.5], ["U", "2d", 0, 0.5, 0.5], ["Se", "4i", 0.2093, 0, 0.6811], ["Se", "8j", 0.2365, 0.3244, 0.6826]], "relaxed_in": "r²SCAN+rVV10", "starting_structure": "a calculated one from the Alexandria database"}, "ground_state": {"method": "r²SCAN+rVV10", "program": "dft", "energy_above_hull_meV_per_atom": 13, "magnetic_order": "antiferromagnetic"}, "notes_on_the_results": {"notes": ["It was stopped before it finished.", "The remaining notes are on the crystal's structure and ground state.", "The ground state's band edges weren't searched for again with spin–orbit coupling, so its gap with that may be too wide.", "In r²SCAN+rVV10, a gap as narrow as this crystal's is often half the real one, or less."]}, "run_times": {"this_calculation": ["r²SCAN+rVV10 single point with independent-particle optics, with its SCF unconverged, 4 runs (24 atoms, 140 k-points, spin-polarised): from 32 min (1 k-point for the optics, 76 empty bands) to 86 min (172 empty bands) on 16 vCPUs, summing to 3.6 h.", "r²SCAN+rVV10 single point with independent-particle optics, out of memory (24 atoms, 140 k-points, 172 empty bands, spin-polarised): 2 s on 32 vCPUs (Intel Xeon).", "Together these used 57 vCPU-hours."]}}